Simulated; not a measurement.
{"formula": "Mg3Al14O24", "space_group": "Cm", "property": "point defect", "of": {"defect": "interstitial H"}, "method": {"name": "DD-RSH-CAM supercell at one k-point, with the atoms held where r²SCAN left them after a search in PBEsol, and corrected for its size", "program": "VASP 6.6.1, with our DFT code for the band gap and the permittivities, and pydefect 0.10.1 for the correction", "known_error": "Hydrogen's levels were 0.13 eV from measured ones on average in eight semiconductors, though in wide gaps it came out deep where a shallow state is also seen."}, "notes": ["Charges from +1 to −1 were calculated, in a supercell of 82 atoms whose images lie 9.7 Å apart. There, at one mean-value k-point, away from Γ, VASP relaxed eleven defect structures with PBEsol, and then, with r²SCAN, the best at each charge that the defect held. A relaxation stops, often at its first step in the second functional, once it is predicted to gain under 4 meV more in the first or 8 meV in the second, and that gain is counted. One that runs out of steps may have up to 50 meV left. The size correction (after Kumagai and Oba) uses a static permittivity of 8.1 to 8.6 by axis.", "Only its likeliest places were calculated, so a lower one may have been missed. Only the nearest neighbours are listed, so longer bonds may be left out.", "In our tests on nine oxides of Zn, Cd or main-group metals, DD-RSH-CAM's gap was always wider than the measured one, by 0.7 eV on average. So this gap may be too wide, and levels may lie nearer one edge or both than is given.", "The remaining notes are on the crystal's structure and ground state.", "The gap in r²SCAN is typically 20 to 30% too narrow, by our tests."], "caution": "Some of these results are doubtful; see the notes after them.", "values": {"host_band_gap_eV": 8.58, "stable_charges": null, "transition_levels": [{"charges": "+1/-1", "above_valence_band_eV": null, "below_conduction_band_eV": null}]}, "structure": {"cell": {"a": 18.573, "b": 5.679, "c": 8.019, "beta": 114.62}, "sites": [["Mg", "2a", 0, 0, 0], ["Mg", "2a", 0.1724, 0, 0.4174], ["Mg", "2a", 0.5067, 0, 0.755], ["Al", "2a", 0.0913, 0, 0.7106], ["Al", "2a", 0.3333, 0, 0.3383], ["Al", "2a", 0.4166, 0, 0.0467], ["Al", "2a", 0.588, 0, 0.2076], ["Al", "2a", 0.668, 0, 0.672], ["Al", "2a", 0.752, 0, 0.3736], ["Al", "2a", 0.8396, 0, 0.0851], ["Al", "2a", 0.9195, 0, 0.5448], ["Al", "4b", 0.004, 0.2481, 0.3804], ["Al", "4b", 0.1732, 0.2453, 0.0374], ["Al", "4b", 0.3337, 0.242, 0.7231], ["O", "2a", 0.0773, 0, 0.462], ["O", "2a", 0.0963, 0, 0.953], ["O", "2a", 0.2467, 0, 0.1356], ["O", "2a", 0.2669, 0, 0.6333], ["O", "2a", 0.4134, 0, 0.8079], ["O", "2a", 0.4235, 0, 0.2989], ["O", "2a", 0.5816, 0, 0.4526], ["O", "2a", 0.5979, 0, 0.9872], ["O", "2a", 0.7517, 0, 0.1263], ["O", "2a", 0.7557, 0, 0.6238], ["O", "2a", 0.9064, 0, 0.7604], ["O", "2a", 0.9242, 0, 0.3048], ["O", "4b", 0.0005, 0.2216, 0.608], ["O", "4b", 0.0052, 0.2798, 0.151], ["O", "4b", 0.1614, 0.2519, 0.7937], ["O", "4b", 0.1711, 0.2807, 0.279], ["O", "4b", 0.3358, 0.2706, 0.4615], ["O", "4b", 0.3471, 0.2528, 0.9654]], "relaxed_in": "r²SCAN", "starting_structure": "a calculated one from the Materials Project"}, "ground_state": {"method": "r²SCAN", "program": "our DFT code", "energy_above_hull_meV_per_atom": 21, "magnetic_order": "none"}, "notes_on_the_results": {"notes": ["VASP then ran DD-RSH-CAM on two of the defect's structures and on the perfect cell, with the atoms held. Those are the states that were stable in r²SCAN or might become so, and the hybrid hasn't tested any other charge. The valence-band top is the perfect cell's highest level, moved by r²SCAN's step from its k-point to the true top, and the gap of 8.6 eV is DD-RSH-CAM's by our DFT code. DD-RSH-CAM's share of exact exchange falls from 100% at short range to 34% at long range, which is the inverse of the crystal's electronic permittivity, and is half way between at 0.3 Å.", "As the Fermi level rises through the gap, the defect's charge seems to go from +1 to −1. (+1/−1) isn't settled: at a charge of 0, the search for a trapped electron found only one that has at most a quarter of its orbital on any one atom, and whose depth this method can't give. Whatever that state's energy, the charges +1 and −1 cross 6.30 eV above the valence-band top and 2.28 eV below the conduction-band bottom, so the donor level is at least that deep. The charge of −1 may not be stable at all, since the state at a charge of 0 may lie lower.", "Counting from the valence-band top, the study from r²SCAN's energies, in HSE06's gap of 6.4 eV, has (+1/−1) unsettled at 4.77 eV.", "At a charge of +1, it has 1 O at 0.99 Å. At a charge of −1, it has 2 Al at 1.59 Å."]}, "run_times": {"this_property": ["Our DFT code, r²SCAN DFPT permittivity and Born charges with their ground state (41 atoms, 24 k-points, further k-points of its own for the field's response): 80 s on 4 vCPUs (Intel Xeon 6975P-C).", "Our DFT code, RPA@r²SCAN dielectric matrix at one q-point with its ground state (41 atoms, 3 k-points, 1,604 empty bands, 150 eV screening cutoff): 74 s on 16 vCPUs (AMD EPYC).", "Our DFT code, DD-RSH-CAM single point (41 atoms, 16 k-points): 69 s on 16 vCPUs (AMD EPYC).", "Our DFT code, r²SCAN single point (41 atoms, 24 k-points): 41 s on 4 vCPUs (Intel Xeon).", "Our DFT code, HSE06 single point (41 atoms, 16 k-points): 83 s on 16 vCPUs (AMD EPYC).", "Our DFT code, r²SCAN single point with band energies (41 atoms, 48 k-points, bands at 4 k-points): 14 s on 16 vCPUs (AMD EPYC).", "Our DFT code, r²SCAN DFPT Γ-point phonons, permittivity and Born charges with their ground state (41 atoms, 24 k-points, further k-points of its own for the field's response): 1.9 min on 16 vCPUs (AMD EPYC).", "pydefect, finite-size charge corrections, 16 runs: 2 to 3 s each on 4 vCPUs (AMD EPYC), summing to 33 s.", "Its runs, timed or not, include those on the perfect crystal, and the semilocal search for the defect's structures."]}}